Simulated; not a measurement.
{"series": "The ions of MF3Cl2, in the gas", "what_changes": "the central atom, M", "about": "These values are gathered from the members' own records, and the series may have further members that aren't given here. A pair of members is compared in the methods that have both. The methods disagree on it if two put it in opposite orders, each by more than any stated margin, and it's otherwise too close to tell if one is within that margin. Signs are counted likewise. A percentage is null where the mean size is within the margin. Agreement between methods doesn't show that they're right.", "quantities": [{"quantity": "the vertical ionisation energy, in eV", "methods_and_checks": ["Single points in PySCF, in a triple-zeta basis with diffuse functions (quadruple zeta for CCSD(T)), on ωB97X-D3(BJ) structures, with a shared spin–orbit shift and, unless the value is vertical, zero-point energy. A member may never have been made. The check that follows covers only the members that are marked as within it. On 24 measured vertical ionisation energies of transition metals' compounds (d⁰ and d¹⁰ halides and oxides, metallocenes and two carbonyls), ωB97M-V is off by a mean of 0.22 eV (2.3%), which passes the limit of 5% that was set beforehand, as do its trends."], "members": [{"member": "NbF3Cl2", "ωB97M-V": 12.62, "PBE0-D3(BJ)": 12.28, "r²SCAN-D4": 11.95, "B2GP-PLYP-D3(BJ)": 12.56, "CCSD(T)": 12.63}, {"member": "TaF3Cl2", "ωB97M-V": 12.7, "PBE0-D3(BJ)": 12.29, "r²SCAN-D4": 11.96, "B2GP-PLYP-D3(BJ)": 12.66, "CCSD(T)": 12.73}, {"member": "MoF3Cl2", "note": "ωB97M-V is 0.36 eV from CCSD(T) for this value, so the main value is unsure. CCSD(T) is unsure, since its triples move it by 0.78 eV for this value.", "ωB97M-V": 10.17, "PBE0-D3(BJ)": 9.91, "r²SCAN-D4": 9.44, "B2GP-PLYP-D3(BJ)": 9.57, "CCSD(T)": 9.81}, {"member": "WF3Cl2", "ωB97M-V": 9.42, "PBE0-D3(BJ)": 9.18, "r²SCAN-D4": 8.84, "B2GP-PLYP-D3(BJ)": 9.01, "CCSD(T)": 9.17}], "agreement": {"margin": 0.05, "all methods": {"on_each_member's_sign": {"agree": 4, "disagree": 0}, "on_each_pair's_order": {"agree": 5, "disagree": 0, "too_close_to_tell": 1}}, "PBE0-D3(BJ) against ωB97M-V": {"on_each_member's_sign": {"agree": 4, "disagree": 0}, "on_each_pair's_order": {"agree": 5, "disagree": 0, "too_close_to_tell": 1}, "mean_difference": -0.312, "mean_absolute_difference_as_percent_of_the_mean_size": 2.8, "mean_absolute_difference_in_changes_between_members_as_percent_of_their_mean_size": 4.8}, "r²SCAN-D4 against ωB97M-V": {"on_each_member's_sign": {"agree": 4, "disagree": 0}, "on_each_pair's_order": {"agree": 5, "disagree": 0, "too_close_to_tell": 1}, "mean_difference": -0.68, "mean_absolute_difference_as_percent_of_the_mean_size": 6.1, "mean_absolute_difference_in_changes_between_members_as_percent_of_their_mean_size": 4.4}, "B2GP-PLYP-D3(BJ) against ωB97M-V": {"on_each_member's_sign": {"agree": 4, "disagree": 0}, "on_each_pair's_order": {"agree": 6, "disagree": 0}, "mean_difference": -0.277, "mean_absolute_difference_as_percent_of_the_mean_size": 2.5, "mean_absolute_difference_in_changes_between_members_as_percent_of_their_mean_size": 16.5}, "CCSD(T) against ωB97M-V": {"on_each_member's_sign": {"agree": 4, "disagree": 0}, "on_each_pair's_order": {"agree": 6, "disagree": 0}, "mean_difference": -0.142, "mean_absolute_difference_as_percent_of_the_mean_size": 1.4, "mean_absolute_difference_in_changes_between_members_as_percent_of_their_mean_size": 11.6}}}, {"quantity": "the adiabatic ionisation energy, in eV", "methods_and_checks": ["Single points in PySCF, in a triple-zeta basis with diffuse functions (quadruple zeta for CCSD(T)), on ωB97X-D3(BJ) structures, with a shared spin–orbit shift and, unless the value is vertical, zero-point energy. A member may never have been made. Each ion has the lowest form that any start reached. Other isomers weren't searched for, and may lie lower. The check that follows covers only the members that are marked as within it. On 23 measured adiabatic ionisation energies of transition metals' compounds (small oxides, carbonyls, Cp compounds and three monofluorides), ωB97M-V is off by a mean of 0.22 eV (2.9%), which passes the limit of 5% that was set beforehand, as do its trends."], "members": [{"member": "NbF3Cl2", "ωB97M-V": 10.9, "PBE0-D3(BJ)": 10.75, "r²SCAN-D4": 10.73, "B2GP-PLYP-D3(BJ)": 10.92, "CCSD(T)": 10.99}, {"member": "TaF3Cl2", "ωB97M-V": 10.95, "PBE0-D3(BJ)": 10.78, "r²SCAN-D4": 10.75, "B2GP-PLYP-D3(BJ)": 10.96, "CCSD(T)": 11.04}, {"member": "MoF3Cl2", "ωB97M-V": 9.75, "PBE0-D3(BJ)": 9.55, "r²SCAN-D4": 9.21, "B2GP-PLYP-D3(BJ)": 9.36, "CCSD(T)": 9.55}, {"member": "WF3Cl2", "ωB97M-V": 8.91, "PBE0-D3(BJ)": 8.71, "r²SCAN-D4": 8.45, "B2GP-PLYP-D3(BJ)": 8.64, "CCSD(T)": 8.79}], "agreement": {"margin": 0.05, "all methods": {"on_each_member's_sign": {"agree": 4, "disagree": 0}, "on_each_pair's_order": {"agree": 5, "disagree": 0, "too_close_to_tell": 1}}, "PBE0-D3(BJ) against ωB97M-V": {"on_each_member's_sign": {"agree": 4, "disagree": 0}, "on_each_pair's_order": {"agree": 5, "disagree": 0, "too_close_to_tell": 1}, "mean_difference": -0.18, "mean_absolute_difference_as_percent_of_the_mean_size": 1.8, "mean_absolute_difference_in_changes_between_members_as_percent_of_their_mean_size": 2.5}, "r²SCAN-D4 against ωB97M-V": {"on_each_member's_sign": {"agree": 4, "disagree": 0}, "on_each_pair's_order": {"agree": 5, "disagree": 0, "too_close_to_tell": 1}, "mean_difference": -0.342, "mean_absolute_difference_as_percent_of_the_mean_size": 3.4, "mean_absolute_difference_in_changes_between_members_as_percent_of_their_mean_size": 18.8}, "B2GP-PLYP-D3(BJ) against ωB97M-V": {"on_each_member's_sign": {"agree": 4, "disagree": 0}, "on_each_pair's_order": {"agree": 5, "disagree": 0, "too_close_to_tell": 1}, "mean_difference": -0.157, "mean_absolute_difference_as_percent_of_the_mean_size": 1.7, "mean_absolute_difference_in_changes_between_members_as_percent_of_their_mean_size": 20.8}, "CCSD(T) against ωB97M-V": {"on_each_member's_sign": {"agree": 4, "disagree": 0}, "on_each_pair's_order": {"agree": 5, "disagree": 0, "too_close_to_tell": 1}, "mean_difference": -0.035, "mean_absolute_difference_as_percent_of_the_mean_size": 1.2, "mean_absolute_difference_in_changes_between_members_as_percent_of_their_mean_size": 14.9}}}, {"quantity": "the adiabatic electron affinity, in eV", "methods_and_checks": ["Single points in PySCF, in a triple-zeta basis with diffuse functions (quadruple zeta for CCSD(T)), on ωB97X-D3(BJ) structures, with a shared spin–orbit shift and, unless the value is vertical, zero-point energy. A member may never have been made. Each ion has the lowest form that any start reached. Other isomers weren't searched for, and may lie lower. The check that follows covers only the members that are marked as within it. On 36 measured adiabatic electron affinities of transition metals' compounds (mostly oxides and carbonyls, with only two halides), ωB97M-V is off by a mean of 0.20 eV (9.8%), which passes the limit of 12% that was set beforehand, as do its trends."], "members": [{"member": "NbF3Cl2", "ωB97M-V": 2.9, "PBE0-D3(BJ)": 2.71, "r²SCAN-D4": 2.46, "B2GP-PLYP-D3(BJ)": 2.69, "CCSD(T)": 2.78}, {"member": "TaF3Cl2", "ωB97M-V": 2.05, "PBE0-D3(BJ)": 1.87, "r²SCAN-D4": 1.69, "B2GP-PLYP-D3(BJ)": 1.86, "CCSD(T)": 1.95}, {"member": "MoF3Cl2", "ωB97M-V": 3.79, "PBE0-D3(BJ)": 3.57, "r²SCAN-D4": 3.3, "B2GP-PLYP-D3(BJ)": 3.57, "CCSD(T)": 3.71}, {"member": "WF3Cl2", "ωB97M-V": 3.09, "PBE0-D3(BJ)": 2.87, "r²SCAN-D4": 2.65, "B2GP-PLYP-D3(BJ)": 2.89, "CCSD(T)": 3.04}], "agreement": {"margin": 0.05, "all methods": {"on_each_member's_sign": {"agree": 4, "disagree": 0}, "on_each_pair's_order": {"agree": 6, "disagree": 0}}, "PBE0-D3(BJ) against ωB97M-V": {"on_each_member's_sign": {"agree": 4, "disagree": 0}, "on_each_pair's_order": {"agree": 6, "disagree": 0}, "mean_difference": -0.202, "mean_absolute_difference_as_percent_of_the_mean_size": 6.8, "mean_absolute_difference_in_changes_between_members_as_percent_of_their_mean_size": 2.8}, "r²SCAN-D4 against ωB97M-V": {"on_each_member's_sign": {"agree": 4, "disagree": 0}, "on_each_pair's_order": {"agree": 6, "disagree": 0}, "mean_difference": -0.432, "mean_absolute_difference_as_percent_of_the_mean_size": 14.6, "mean_absolute_difference_in_changes_between_members_as_percent_of_their_mean_size": 7.2}, "B2GP-PLYP-D3(BJ) against ωB97M-V": {"on_each_member's_sign": {"agree": 4, "disagree": 0}, "on_each_pair's_order": {"agree": 6, "disagree": 0}, "mean_difference": -0.205, "mean_absolute_difference_as_percent_of_the_mean_size": 6.9, "mean_absolute_difference_in_changes_between_members_as_percent_of_their_mean_size": 1.8}, "CCSD(T) against ωB97M-V": {"on_each_member's_sign": {"agree": 4, "disagree": 0}, "on_each_pair's_order": {"agree": 6, "disagree": 0}, "mean_difference": -0.0875, "mean_absolute_difference_as_percent_of_the_mean_size": 3.0, "mean_absolute_difference_in_changes_between_members_as_percent_of_their_mean_size": 4.3}}}, {"quantity": "the peak of the total cross section for ionisation by electrons, in Å²", "methods_and_checks": ["The binary-encounter-Bethe (BEB) model, on PySCF's Hartree–Fock orbitals with its threshold moved to DFT's ionisation energy, or on G₀W₀'s levels from ωB97X-D3(BJ). Both have core potentials beyond Ne. On 1 measured peak cross section of a transition metal's compound, BEB on Hartree–Fock's levels is off by 0.30 Å² (2.0%), but that is too few to judge."], "members": [{"member": "NbF3Cl2", "BEB on Hartree–Fock's levels": 11.3, "BEB on G₀W₀'s levels": 13.5}, {"member": "TaF3Cl2", "BEB on Hartree–Fock's levels": 11.2, "BEB on G₀W₀'s levels": 13.3}, {"member": "MoF3Cl2", "BEB on Hartree–Fock's levels": 11.6, "BEB on G₀W₀'s levels": 14.0}, {"member": "WF3Cl2", "BEB on Hartree–Fock's levels": 11.7, "BEB on G₀W₀'s levels": 14.0}], "agreement": {"BEB on G₀W₀'s levels against BEB on Hartree–Fock's levels": {"on_each_member's_sign": {"agree": 4, "disagree": 0}, "on_each_pair's_order": {"agree": 5, "disagree": 0, "too_close_to_tell": 1}, "mean_difference": 2.25, "mean_absolute_difference_as_percent_of_the_mean_size": 19.7, "mean_absolute_difference_in_changes_between_members_as_percent_of_their_mean_size": 55.6}}}, {"quantity": "the mean static electronic polarisability, in Å³", "methods_and_checks": ["ωB97M-V without its VV10 term, in PySCF, with all electrons in x2c-TZVPPall and diffuse functions. The polarisability is the electronic part alone, from the dipole in small static fields. The check that follows covers only the members that are marked as within it. On 16 measured polarisabilities (of hydrides, halides, three metallocenes and OsO4), ωB97M-V is off by a mean of 0.31 Å³ (3.6%), which passes the limit of 6% that was set beforehand, as do its trends."], "members": [{"member": "NbF3Cl2", "ωB97M-V": 10.6}, {"member": "TaF3Cl2", "ωB97M-V": 10.2}, {"member": "MoF3Cl2", "ωB97M-V": 10.9}, {"member": "WF3Cl2", "ωB97M-V": 10.6}]}]}